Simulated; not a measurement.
{"formula": "Mn2RhS6", "space_group": "C2/m", "property": "relaxed structure and formation energy", "method": {"name": "r²SCAN+rVV10", "program": "dft", "known_error": "On layered crystals in our tests, it missed measured formation enthalpies by 0.08 eV per atom and volumes by 1.9% on average. Its competing phases and elements may have used one too. Put on one zero, their energies agreed within 0.13 meV per atom in nine of ten, but about one magnetic run in fifty ended in another state."}, "notes": ["A learned potential took the relaxation's first steps, and DFT finished it. No distortion of lower symmetry was looked for, except any that an order of spins or orbitals brings, so the crystal may be unstable against one.", "The hull is built from a list of measured and predicted phases of these elements, in the same method. Most of those were relaxed by a learned potential and then loosely by DFT, which in a few left the potential's cell as it was.", "In our tests the cohesive energies of 22 transition metals missed by 0.4 eV per atom on average, and a compound carries its elements' errors in proportion.", "The states at the Fermi level are averaged over about 0.1 eV.", "A label such as S1 counts that element's sites, in the structure's order.", "Our list of phases has no other structure of this formula, so none was compared.", "Without a U, r²SCAN+rVV10 can turn an insulating sulfide or selenide with moments into a metal, as r²SCAN did GaV₄S₈ in our tests, though most such metals had no gap in HSE06 either.", "r²SCAN+rVV10 can give a metal moments that are too large, or that the real one lacks, and can choose the wrong order."], "structure": {"cell": {"a": 14.795, "b": 3.394, "c": 6.707, "beta": 104.22}, "sites": [["Mn", "4i", 0.3335, 0, 0.6681], ["Rh", "2a", 0, 0, 0], ["S", "4i", 0.1652, 0, 0.0924], ["S", "4i", 0.1692, 0, 0.5733], ["S", "4i", 0.4947, 0, 0.7529]], "relaxed_in": "r²SCAN+rVV10", "before_relaxation": {"source": "a calculated one from the Alexandria database", "space_group": "C2/m", "cell": {"a": 15.709, "b": 3.38, "c": 7.232, "beta": 111.19}, "sites": [["Mn", "4i", 0.3335, 0, 0.6718], ["Rh", "2a", 0, 0, 0], ["S", "4i", 0.1629, 0, 0.1027], ["S", "4i", 0.1729, 0, 0.557], ["S", "4i", 0.4899, 0, 0.7616]]}}, "values": {"formation_energy_eV_per_atom": -0.655, "energy_above_hull_meV_per_atom": 78, "cohesive_energy_eV_per_atom": 4.12, "band_gap_eV": 0.0, "states_at_fermi_level_per_eV_per_atom": 0.4, "unenhanced_sommerfeld_coefficient_mJ_per_K2_per_mol_of_atoms": 0.95, "density_g_per_cm3": 4.12, "volume_Å3_per_atom": 18.14, "magnetic_order": "ferromagnetic", "kind_of_order_is_decided_in_this_method": true, "net_moment_μB_per_formula_unit": 5.24, "dimensions_of_bonding": 2, "is_polar": false, "nearest_neighbours_Å": {"Mn–S": 2.31, "Rh–S": 2.36}, "neighbours": {"Mn": "6 S at 2.31 to 2.36 Å [MnS₆ octahedron, angles 87 to 93°]", "Rh": "6 S (4 at 2.36 and 2 at 2.37 Å) [RhS₆ octahedron]", "S1": "2 Mn at 2.33 Å and 1 Rh at 2.37 Å", "S2": "3 Mn (2 at 2.34 and 1 at 2.36 Å)", "S3": "1 Mn at 2.31 Å and 2 Rh at 2.36 Å"}, "shortest_distances_of_other_pairs_Å": {"Mn–Rh": 3.35, "Mn–Mn": 3.37, "Rh–Rh": 3.39}, "lowest_mixture_of_other_formulas": [{"formula": "MnS2", "space_group": "P-3m1", "share_of_atoms": 0.444, "formation_energy_eV_per_atom": -0.8, "structure_is_by_analogy": true}, {"formula": "Rh3S8", "space_group": "P2_1/c", "share_of_atoms": 0.407, "formation_energy_eV_per_atom": -0.525, "structure_is_by_analogy": true}, {"formula": "MnS", "space_group": "F-43m", "share_of_atoms": 0.148, "formation_energy_eV_per_atom": -1.103, "structure_is_from": "the Materials Project"}], "energy_above_that_mixture_meV_per_atom": 78}, "notes_on_the_results": {"notes": ["Through its 6 S, Mn shares edges with 4 Mn and 2 Rh. Through its 6 S, Rh shares edges with 4 Mn and 2 Rh.", "The strongest bonds, judged by their lengths, form layers, and the shortest contact between those is S–S at 3.43 Å.", "The formation energy is relative to antiferromagnetic δ-Mn (lower in r²SCAN+rVV10 than its usual form), fcc Rh and orthorhombic S₈.", "The MnS in the mixture lies 13 meV per atom below its usual form, which is in space group Fm-3m (COD 9008675)."]}, "run_times": {"relaxation_and_ground_state": ["The learned potential PET-OMat, first guess at the structure, which DFT may not use (9 atoms): 14 s on 4 vCPUs (AMD EPYC).", "r²SCAN+rVV10 single point (9 atoms, 60 k-points, spin-polarised): 14 s on 4 vCPUs (AMD EPYC).", "r²SCAN+rVV10 single point, 21 runs (light settings): from 7 s (9 atoms, 288 k-points) to 24 s (36 atoms, 72 k-points, spin-polarised) on 16 vCPUs (AMD EPYC), summing to 4.8 min.", "r²SCAN+rVV10 relaxation, 8 runs (spin-polarised): from 19 s (9 atoms, 270 k-points, 5 steps) to 2.0 min (36 atoms, 72 k-points, 8 steps) on 16 vCPUs (AMD EPYC), summing to 7.0 min.", "r²SCAN+rVV10 single point with band energies, 2 runs (9 atoms, 640 k-points, spin-polarised): 16 s (bands at 27 k-points) and 24 s (bands at 404 k-points) on 16 vCPUs (AMD EPYC).", "Together these used 3.4 vCPU-hours."]}}